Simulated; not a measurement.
{"material": "amorphous Ta₀.₉Sr₀.₁O₂.₃₅ on GaAs", "family": "amorphous insulators on silicon, germanium and other cubic channels", "design": {"channel": "GaAs", "host": "Ta", "guest": "Sr", "share": 0.1, "nitrogen": 0}, "what": "one cell of amorphous Ta₀.₉Sr₀.₁O₂.₃₅", "formula": "Sr3Ta26O68", "method": "Quenched from the melt with the learned potential PET-MAD, which also gave the vibrations, and relaxed with its cell in r²SCAN (our DFT code). The gap with vibrations is from one snapshot, so its difference from the gap at rest is noisy. A gap is at Γ. It passes over one filled level for every 20 anions, and up to as many empty ones that are spread over fewer than ten atoms. The optical permittivity is from r²SCAN in VASP.", "check_against_measurements": {"summary": "This method failed its check, against internal photoemission from one group on 12 channels and photoemission from seven groups on silicon. Between channels, a change in the insulator's conduction edge over the channel's valence edge was 0.68 eV off (root mean square), where 0.5 was allowed and predicting no change gives 0.70. A change of insulator was 0.69 eV off for electrons, against 0.64, and 0.87 for holes, against 0.92. Without silica, both were about twice as far off as predicting no change. Against internal photoemission, the conduction edges of insulators other than silica lay 0.5 eV too low on silicon, on average, and 0.5 eV too high on germanium. Barriers for holes were 0.7 eV too high on average, and Al₂O₃'s and HfO₂'s on silicon 0.9 to 2.3 eV too high. Nine of the alloy channels weren't compared, SiGe among them. The channel's gap, which the barrier for electrons subtracts, is unchecked, as are the density, the permittivity and the bonds.", "properties": {}}, "caveats": ["By our own rule, a cell is partly crystallised if its cations' strongest Bragg peak is over half a perfect crystal's. Glassy ones have 0.15 to 0.4 of it, and some lie between.", "The hybrid's gaps of these glasses can miss those of real films by about 2 eV either way. Silica's is 9.9 eV against a measured 8.9 (Afanas'ev and Stesmans, 2000)."], "quench_ps": 14.4, "partly_crystallised": false, "density_g_cm3": 6.527, "optical_permittivity_zz": 3.634, "gap_ev": {"r2scan": 3.973, "hse06": 5.041, "dielectric_dependent_pbe0": 6.043, "dielectric_dependent_pbe0_with_vibrations": 5.881}, "cations": {"Sr": {"anions_around": 6.333, "median_bond_angstrom": 2.631}, "Ta": {"anions_around": 5.308, "median_bond_angstrom": 1.939}}, "largest_force_left_ev_angstrom": 0.039, "structure_from_learned_potential": {"lattice_angstrom": [[11.464, 0.0, 0.0], [0.0, 11.464, 0.0], [0.0, 0.0, 11.464]], "sites_fractional": [["Sr", 0.7161, 0.0466, 0.2156], ["O", 0.1054, 0.5621, 0.9057], ["O", 0.8742, 0.6109, 0.0577], ["O", 0.2057, 0.8838, 0.9261], ["Ta", 0.0897, 0.5543, 0.7408], ["Ta", 0.7527, 0.5205, 0.991], ["Ta", 0.1529, 0.8507, 0.0746], ["Ta", 0.9814, 0.933, 0.4344], ["O", 0.3159, 0.1632, 0.5789], ["O", 0.4906, 0.7427, 0.8633], ["O", 0.9991, 0.8334, 0.5812], ["Ta", 0.0096, 0.1282, 0.1602], ["O", 0.6723, 0.2215, 0.9182], ["O", 0.8448, 0.3156, 0.7708], ["O", 0.9604, 0.0413, 0.2872], ["Ta", 0.1694, 0.0032, 0.8024], ["Ta", 0.2726, 0.7745, 0.5983], ["O", 0.8381, 0.8144, 0.885], ["Ta", 0.7229, 0.4065, 0.7018], ["O", 0.9848, 0.8309, 0.0929], ["O", 0.2457, 0.1185, 0.897], ["O", 0.4526, 0.4426, 0.2553], ["O", 0.5236, 0.2263, 0.5148], ["O", 0.0977, 0.3872, 0.7453], ["O", 0.2293, 0.6353, 0.7086], ["Ta", 0.2185, 0.5325, 0.0277], ["O", 0.8226, 0.0814, 0.8509], ["O", 0.0138, 0.7842, 0.3613], ["Ta", 0.6515, 0.0936, 0.8208], ["Ta", 0.6615, 0.2585, 0.4467], ["Sr", 0.4362, 0.5613, 0.7724], ["O", 0.9636, 0.6677, 0.7553], ["O", 0.6945, 0.5597, 0.2696], ["O", 0.4104, 0.4153, 0.5776], ["Ta", 0.7018, 0.5876, 0.4416], ["Ta", 0.6084, 0.4264, 0.2294], ["O", 0.429, 0.7262, 0.6216], ["Ta", 0.4295, 0.2566, 0.6638], ["O", 0.6063, 0.4286, 0.4195], ["O", 0.7023, 0.102, 0.66], ["Ta", 0.175, 0.2668, 0.8519], ["O", 0.8631, 0.1577, 0.0883], ["O", 0.5118, 0.0615, 0.1649], ["O", 0.8147, 0.9052, 0.412], ["O", 0.7109, 0.1058, 0.4201], ["O", 0.7729, 0.321, 0.551], ["Ta", 0.4157, 0.9541, 0.2235], ["O", 0.2436, 0.9126, 0.6871], ["O", 0.2551, 0.506, 0.408], ["O", 0.6616, 0.738, 0.4685], ["O", 0.0294, 0.5436, 0.5801], ["O", 0.6236, 0.4479, 0.068], ["Ta", 0.5673, 0.8131, 0.9774], ["O", 0.3221, 0.3158, 0.7713], ["Ta", 0.8557, 0.226, 0.9246], ["Ta", 0.9217, 0.824, 0.7296], ["O", 0.4794, 0.6193, 0.4302], ["O", 0.498, 0.1413, 0.7576], ["O", 0.0952, 0.0283, 0.0747], ["O", 0.1277, 0.025, 0.4492], ["O", 0.3396, 0.0628, 0.3342], ["O", 0.3598, 0.5485, 0.9668], ["O", 0.2199, 0.4575, 0.1782], ["O", 0.1998, 0.3659, 0.9734], ["O", 0.8598, 0.6126, 0.4359], ["Ta", 0.8401, 0.7765, 0.0389], ["O", 0.5738, 0.3564, 0.7215], ["Ta", 0.167, 0.3813, 0.3128], ["Sr", 0.9778, 0.2392, 0.6042], ["O", 0.8384, 0.3827, 0.9988], ["Ta", 0.5026, 0.8027, 0.4771], ["O", 0.0178, 0.9369, 0.8011], ["Ta", 0.4093, 0.4719, 0.4236], ["O", 0.0194, 0.2234, 0.9203], ["O", 0.7036, 0.5369, 0.6012], ["O", 0.728, 0.5176, 0.8292], ["Ta", 0.0294, 0.6299, 0.4373], ["O", 0.7263, 0.8708, 0.1027], ["O", 0.0466, 0.5019, 0.3382], ["O", 0.2548, 0.9058, 0.1866], ["O", 0.1855, 0.6905, 0.0873], ["O", 0.3096, 0.2968, 0.3602], ["O", 0.7776, 0.8641, 0.6621], ["O", 0.1117, 0.2632, 0.4371], ["O", 0.6081, 0.9571, 0.8997], ["O", 0.5128, 0.8631, 0.321], ["Ta", 0.2424, 0.1481, 0.435], ["O", 0.4569, 0.8432, 0.0902], ["O", 0.6696, 0.2772, 0.2723], ["Ta", 0.7437, 0.9832, 0.5461], ["O", 0.1732, 0.7, 0.495], ["O", 0.0928, 0.2602, 0.209], ["O", 0.5766, 0.9301, 0.5442], ["O", 0.6744, 0.6811, 0.0036], ["O", 0.1185, 0.14, 0.7237], ["O", 0.9073, 0.0423, 0.5513], ["O", 0.3405, 0.8541, 0.4706]]}, "structure_after_r2scan": {"lattice_angstrom": [[11.786, -0.151, -0.012], [-0.151, 11.086, 0.192], [-0.012, 0.192, 11.796]], "sites_fractional": [["Sr", 0.7018, 0.053, 0.2135], ["O", 0.109, 0.5573, 0.904], ["O", 0.8669, 0.6076, 0.0466], ["O", 0.1783, 0.8748, 0.9303], ["Ta", 0.0977, 0.5527, 0.7433], ["Ta", 0.7409, 0.5165, 0.9952], ["Ta", 0.1406, 0.8491, 0.08], ["Ta", 0.9897, 0.9273, 0.4377], ["O", 0.3144, 0.1747, 0.5658], ["O", 0.4961, 0.7534, 0.8749], ["O", 0.0055, 0.8316, 0.5817], ["Ta", 0.9948, 0.1209, 0.1607], ["O", 0.6797, 0.26, 0.8436], ["O", 0.8693, 0.3383, 0.772], ["O", 0.9534, 0.0345, 0.2914], ["Ta", 0.1649, 0.9963, 0.8024], ["Ta", 0.2863, 0.7789, 0.6082], ["O", 0.8475, 0.8111, 0.8792], ["Ta", 0.7218, 0.397, 0.7189], ["O", 0.9742, 0.8283, 0.0964], ["O", 0.2417, 0.1091, 0.8995], ["O", 0.4721, 0.4472, 0.2873], ["O", 0.5242, 0.2222, 0.5124], ["O", 0.1093, 0.3834, 0.7454], ["O", 0.236, 0.6371, 0.7181], ["Ta", 0.2153, 0.529, 0.0271], ["O", 0.8094, 0.0859, 0.864], ["O", 0.0419, 0.7858, 0.365], ["Ta", 0.6493, 0.0969, 0.8048], ["Ta", 0.6662, 0.2488, 0.4608], ["Sr", 0.4462, 0.5688, 0.7877], ["O", 0.9664, 0.6536, 0.752], ["O", 0.7241, 0.5673, 0.2861], ["O", 0.3909, 0.4222, 0.5494], ["Ta", 0.7418, 0.5833, 0.4549], ["Ta", 0.6247, 0.4357, 0.2576], ["O", 0.4346, 0.7163, 0.6201], ["Ta", 0.4322, 0.2684, 0.6529], ["O", 0.6529, 0.4285, 0.4357], ["O", 0.7044, 0.0617, 0.6651], ["Ta", 0.187, 0.2637, 0.8486], ["O", 0.8604, 0.1504, 0.0803], ["O", 0.5028, 0.0778, 0.1616], ["O", 0.8259, 0.8781, 0.4188], ["O", 0.7138, 0.0936, 0.4227], ["O", 0.7605, 0.2878, 0.5836], ["Ta", 0.4098, 0.9624, 0.2197], ["O", 0.2511, 0.9108, 0.7019], ["O", 0.2071, 0.5234, 0.3971], ["O", 0.6371, 0.6975, 0.4707], ["O", 0.0525, 0.5387, 0.5799], ["O", 0.6299, 0.4501, 0.0974], ["Ta", 0.5695, 0.8242, 0.9879], ["O", 0.3278, 0.3138, 0.7654], ["Ta", 0.8671, 0.234, 0.914], ["Ta", 0.9243, 0.8129, 0.7236], ["O", 0.4213, 0.6416, 0.4089], ["O", 0.5011, 0.1462, 0.7399], ["O", 0.0927, 0.0297, 0.0857], ["O", 0.1295, 0.025, 0.4502], ["O", 0.3302, 0.0707, 0.3254], ["O", 0.3538, 0.559, 0.9739], ["O", 0.2118, 0.456, 0.1781], ["O", 0.2092, 0.3588, 0.9711], ["O", 0.8922, 0.6335, 0.4519], ["Ta", 0.8355, 0.7793, 0.0308], ["O", 0.5588, 0.3816, 0.6922], ["Ta", 0.1321, 0.3819, 0.3035], ["Sr", 0.9833, 0.2424, 0.6072], ["O", 0.8241, 0.3745, 0.9976], ["Ta", 0.4961, 0.7957, 0.4698], ["O", 0.013, 0.9402, 0.786], ["Ta", 0.3641, 0.4843, 0.407], ["O", 0.0225, 0.2233, 0.9122], ["O", 0.7532, 0.5235, 0.6116], ["O", 0.7008, 0.5119, 0.8395], ["Ta", 0.0581, 0.6227, 0.4381], ["O", 0.7255, 0.8833, 0.085], ["O", 0.0166, 0.4926, 0.333], ["O", 0.259, 0.9035, 0.1728], ["O", 0.1701, 0.684, 0.0904], ["O", 0.2879, 0.3164, 0.3538], ["O", 0.7857, 0.8335, 0.6521], ["O", 0.1027, 0.2588, 0.4281], ["O", 0.5952, 0.9786, 0.9102], ["O", 0.5054, 0.8778, 0.3223], ["Ta", 0.2423, 0.1536, 0.4286], ["O", 0.4649, 0.846, 0.1003], ["O", 0.6744, 0.2762, 0.2876], ["Ta", 0.7535, 0.9612, 0.5363], ["O", 0.1886, 0.7119, 0.5069], ["O", 0.061, 0.2685, 0.2011], ["O", 0.5944, 0.9106, 0.5324], ["O", 0.6732, 0.6838, 0.007], ["O", 0.1276, 0.143, 0.7238], ["O", 0.9074, 0.0399, 0.5442], ["O", 0.3558, 0.8785, 0.4922]]}, "run_times": ["r²SCAN and HSE06 on the channel's crystal in our DFT code (8 atoms): 46 s on 16 vCPUs (Intel Xeon).", "melt, quench and vibrations of the glass with PET-MAD, 6 runs (97 atoms): 2,061 to 2,220 s each on 4 vCPUs (AMD EPYC).", "r²SCAN relaxation of the glass in our DFT code, 6 runs (97 atoms): 237 to 556 s each on 16 vCPUs (AMD EPYC, Intel Xeon).", "levels of the glass in our DFT code, once with HSE06 and twice with dielectric-dependent PBE0, 6 runs (97 atoms): 220 to 418 s each on 16 vCPUs (AMD EPYC, Intel Xeon).", "melt and quench of the insulator on the channel with PET-MAD, 10 runs (227 atoms): 499 to 1,467 s each on 16 vCPUs (AMD EPYC, Intel Xeon).", "r²SCAN relaxation of the stack in our DFT code, 10 runs (227 atoms): 198 to 867 s each on 16 vCPUs (Intel Xeon)."]}